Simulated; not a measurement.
{"formula": "Cd2SiO4", "space_group": "Fddd", "property": "the elastic constants, and the bulk, shear and Young's moduli", "method": {"name": "small strains, starting from the crystal as relaxed in PBEsol", "program": "our DFT code", "run_in": "PBEsol", "as_run": ["Our DFT code strained the relaxed crystal, in PBEsol."], "by_quantity": ["bulk modulus: PBEsol, Hill's mean"], "in_general": "The cell is strained slightly along each independent direction, its atoms are relaxed, and the elastic constants are read from the stresses, in the ground state's own method and magnetic order. The moduli are Hill's means for a dense polycrystal at 0 K. They say how a perfect crystal gives at first, and nothing of when it yields or breaks. Our DFT code, VASP or ABINIT gives the forces and stresses, and our own scripts fit the constants to them. Outside our DFT code they also relax the atoms, and they correct VASP's stress for its cutoff."}, "notes": ["Our DFT code strained the relaxed crystal, in PBEsol."], "values": {"bulk_modulus_in_GPa": 124, "shear_modulus_in_GPa": 42, "Young's_modulus_in_GPa": 113}, "structure": {"origin_choice": 2, "cell": {"a": 6.004, "b": 9.826, "c": 11.82}, "sites": [["Cd", "16f", 0.125, 0.4398, 0.125], ["Si", "8a", 0.125, 0.125, 0.125], ["O", "32h", 0.0308, 0.27, 0.4495]], "relaxed_in": "PBEsol", "starting_structure": "a calculated one from the Materials Project"}, "notes_on_the_results": {"notes": ["Elastic constants in GPa (atoms relaxed under strains of about 1%, x along a and y in the plane of a and b): C₁₁ = 184, C₁₂ = 67.4, C₁₃ = 134, C₂₂ = 156, C₂₃ = 84.8, C₃₃ = 276, C₄₄ = 22.4, C₅₅ = 52.9, C₆₆ = 39.2.", "A polycrystal, by Hill's mean: bulk modulus 124 GPa, shear modulus 41.8 GPa, Young's modulus 113 GPa, Poisson's ratio 0.35."]}, "run_times": {"this_calculation": ["Our DFT code, PBEsol relaxation in a fixed cell for the elastic constants, 6 runs (14 atoms, 5×5×5 k-mesh): from 5 s to 10 s (both of those: 5 steps) on 16 vCPUs, summing to 46 s.", "Our DFT code, PBEsol relaxation in a fixed cell for the elastic constants (14 atoms, 5×5×5 k-mesh, 1 step): 8 s on 4 vCPUs (Intel Xeon).", "Together these used 13 vCPU-minutes."]}}